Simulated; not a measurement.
{"formula": "Bi3SbTe6", "space_group": "P2_1/m", "property": "Mössbauer parameters", "of": {"nucleus": "121Sb"}, "method": {"name": "r²SCAN+rVV10", "program": "dft", "known_error": "In our tests its isomer shifts missed 16 measured ones by 0.5 mm/s on average, and its quadrupole couplings missed 83 measured ones of various elements, three of them Sb's, by 10% in the median."}, "notes": ["The parameters are for atoms at rest. Velocities are for the γ ray of 37.13 keV. The coupling is eQVzz, for the ground level's tabulated quadrupole moment Q of −543 mb (Stone, IAEA, INDC(NDS)-0833, 2021).", "The isomer shift is against InSb, from the density at the nucleus by a straight line that is fitted to the measured shifts of 16 sites. In our tests that line put InSb itself at +0.47 mm/s, and not at zero. How well it ranks similar crystals hasn't been tested.", "Spin–orbit coupling is left out, which can move the gradients at and beside Bi, Sb and Te. In our tests it moved some heavy elements' by next to nothing, and Bi's in Bi₂Se₃ by over half.", "The remaining notes are on the crystal's structure and ground state.", "The ground state's band edges weren't searched for again with spin–orbit coupling, so its gap with that may be too wide. The ground state's two gaps alone don't show whether spin–orbit coupling has inverted the bands.", "Without spin–orbit coupling, the gap in r²SCAN+rVV10 of a compound of Pb, Bi or Po can be far wider than the real one, as it is in PbTe and Bi₂Te₃.", "With spin–orbit coupling a gap in r²SCAN+rVV10 is usually too narrow, unless the bands are inverted, so it needn't be nearer the real one than the gap without."], "structure": {"cell": {"a": 13.019, "b": 4.34, "c": 13.323, "beta": 109.01}, "sites": [["Bi", "2e", 0.0502, 0.25, 0.3321], ["Bi", "2e", 0.424, 0.25, 0.8574], ["Bi", "2e", 0.6513, 0.25, 0.5651], ["Sb", "2e", 0.816, 0.25, 0.0295], ["Te", "2e", 0.0264, 0.25, 0.8834], ["Te", "2e", 0.2411, 0.25, 0.2613], ["Te", "2e", 0.388, 0.25, 0.0692], ["Te", "2e", 0.4337, 0.25, 0.6124], ["Te", "2e", 0.7548, 0.25, 0.2152], ["Te", "2e", 0.8688, 0.25, 0.5078]], "relaxed_in": "r²SCAN+rVV10", "starting_structure": "a calculated one from the Alexandria database"}, "values": {"sites": {"Sb": {"isomer_shift_mm_per_s": -5.09, "quadrupole_coupling_mm_per_s": 5.22, "Vzz_1e21_V_per_m2": -11.9, "asymmetry": 0.15, "Vzz_axis": "at 30° to its shortest bond (to Te)"}}}, "ground_state": {"method": "r²SCAN+rVV10", "program": "dft", "energy_above_hull_meV_per_atom": 43, "magnetic_order": "none"}, "notes_on_the_results": {"notes": ["By Löwdin's projections, Sb's valence shell holds 1.89 s and 2.76 p electrons, of which the p orbital along the axis of Vzz holds 0.98 electrons, and the two across it 0.89 each on average. These counts move charge from anions to cations, so they compare only between sites with like neighbours, and to about 0.03 electron. In our tests an imbalance of under 0.2 electron followed the gradient poorly. In a few test crystals an s electron was worth about −19 mm/s of shift, and a p electron +1."]}, "run_times": {"this_property": ["r²SCAN+rVV10 single point with electric field gradients (20 atoms, 56 k-points): 18 s on 16 vCPUs (AMD EPYC).", "r²SCAN+rVV10 single point (20 atoms, 56 k-points): 27 s on 16 vCPUs (AMD EPYC).", "Together these used 12 vCPU-minutes."]}}